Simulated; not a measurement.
{"formula": "SrRhZn", "space_group": "Pnma", "property": "relaxed structure and formation energy", "method": {"name": "r²SCAN", "program": "dft", "known_error": "On alloys and other crystals with few anions or none in our tests, it missed measured formation enthalpies by 0.05 eV per atom and volumes by 1.5% on average. Its competing phases and elements may have used any of our builds. Put on one zero, their energies agreed within 0.13 meV per atom in nine of ten, but about one magnetic run in fifty ended in another state."}, "notes": ["A learned potential took the relaxation's first steps, and DFT finished it. No distortion of lower symmetry was looked for, except any that an order of spins or orbitals brings, so the crystal may be unstable against one.", "The hull is built from a list of measured and predicted phases of these elements, in the same method. Most of those were relaxed by a learned potential and then loosely by DFT, which in a few left the potential's cell as it was.", "In our tests the cohesive energies of 22 transition metals missed by 0.4 eV per atom on average, and a compound carries its elements' errors in proportion.", "The states at the Fermi level are averaged over about 0.1 eV.", "The formation energy is relative to fcc Sr (ferromagnetic in r²SCAN, unlike the real metal; the moments lower that metal by about 8 meV per Sr atom), fcc Rh and hcp Zn."], "structure": {"cell": {"a": 7.476, "b": 4.513, "c": 7.49}, "sites": [["Sr", "4c", 0.0098, 0.25, 0.1917], ["Rh", "4c", 0.3228, 0.25, 0.9138], ["Zn", "4c", 0.1743, 0.25, 0.5897]], "relaxed_in": "r²SCAN", "before_relaxation": {"source": "a calculated one from the Alexandria database", "space_group": "Pnma", "cell": {"a": 7.495, "b": 4.548, "c": 7.625}, "sites": [["Sr", "4c", 0.0079, 0.25, 0.1925], ["Rh", "4c", 0.3169, 0.25, 0.9112], ["Zn", "4c", 0.1738, 0.25, 0.5869]]}}, "values": {"formation_energy_eV_per_atom": -0.362, "energy_above_hull_meV_per_atom": 61, "cohesive_energy_eV_per_atom": 3.26, "band_gap_eV": 0.0, "states_at_fermi_level_per_eV_per_atom": 0.43, "unenhanced_sommerfeld_coefficient_mJ_per_K2_per_mol_of_atoms": 1.01, "density_g_per_cm3": 6.73, "volume_Å3_per_atom": 21.06, "magnetic_order": "none", "dimensions_of_bonding": 3, "is_polar": false, "nearest_neighbours_Å": {"Rh–Zn": 2.61, "Sr–Rh": 3.07}, "neighbours": {"Sr": "6 Rh at 3.07 to 3.45 Å, 6 Zn at 3.11 to 3.35 Å and 2 Sr at 3.66 Å", "Rh": "4 Zn (2 at 2.61, 1 at 2.63 and 1 at 2.67 Å) and 6 Sr at 3.07 to 3.45 Å", "Zn": "4 Rh (2 at 2.61, 1 at 2.63 and 1 at 2.67 Å) and 6 Sr at 3.11 to 3.35 Å"}, "shortest_distances_of_other_pairs_Å": {"Zn–Zn": 3.7, "Rh–Rh": 3.71}, "lowest_mixture_of_other_formulas": [{"formula": "Sr3Rh4Zn4", "space_group": "I-43m", "share_of_atoms": 0.733, "formation_energy_eV_per_atom": -0.441, "structure_is_from": "OQMD"}, {"formula": "Sr2RhZn", "space_group": "R3m", "share_of_atoms": 0.267, "formation_energy_eV_per_atom": -0.373, "structure_is_from": "Alexandria"}], "energy_above_that_mixture_meV_per_atom": 61}, "notes_on_the_results": {"notes": ["Another structure of this formula, one built by analogy with a form of BaRhZn, in space group P4/nmm, lies 50 meV per atom below the crystal. That structure has a formation energy of −0.412 eV per atom and 23.5 Å³ per atom, and is listed with 6 atoms in its primitive cell. On its own mesh of k-points, that structure's gap is zero in r²SCAN.", "The relaxed crystal is itself among the listed phases, one from Alexandria.", "No lower state came from starting with parallel or opposed spins."]}, "run_times": {"relaxation_and_ground_state": ["The learned potential PET-MAD, first guess at the structure, which DFT may not use (12 atoms): 14 s on 4 vCPUs (AMD EPYC).", "r²SCAN single point, 7 runs (12 atoms): from 14 s (128 k-points, light settings) to 29 s (128 k-points, spin-polarised, light settings) on 4 vCPUs, summing to 2.6 min.", "r²SCAN single point, 4 runs: from 12 s (12 atoms, 350 k-points) to 25 s (24 atoms, 64 k-points, spin-polarised, light settings) on 16 vCPUs (Intel Xeon), summing to 77 s.", "r²SCAN relaxation (12 atoms, 160 k-points, 6 steps): 8 s on 16 vCPUs (AMD EPYC).", "r²SCAN single point with band energies (12 atoms, 180 k-points, bands at 186 k-points): 18 s on 16 vCPUs (Intel Xeon).", "Together these used 39 vCPU-minutes."]}}